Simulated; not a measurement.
{"formula": "Ra3SeS2", "space_group": "P-3m1", "property": "relaxed structure and formation energy", "method": {"name": "r²SCAN+rVV10", "program": "dft", "known_error": "On compounds with a large volume per atom in our tests, it missed measured formation enthalpies by 0.06 eV per atom and volumes by 1.7% on average."}, "notes": ["A learned potential took the relaxation's first steps, and DFT finished it. No distortion of lower symmetry was looked for, except any that an order of spins or orbitals brings, so the crystal may be unstable against one.", "The values with spin–orbit coupling rest on a further run, with no atom moved. All the others leave it out.", "The hull is built from a list of measured and predicted phases of these elements, in the same method. Most of those were relaxed by a learned potential and then loosely by DFT, which in a few left the potential's cell as it was.", "A label such as Ra1 counts that element's sites, in the structure's order.", "The formation energy is relative to bcc Ra, trigonal Se and orthorhombic S₈.", "Our list of phases has no other structure of this formula, so none was compared.", "Nearly all the compounds of Ra from which the hull is built are copies of like elements' compounds, so a missing competing phase is likelier than usual.", "Radium has no stable isotope, so this crystal is radioactive.", "The gap in r²SCAN+rVV10 is typically 20 to 30% too narrow, by our tests.", "With spin–orbit coupling a gap in r²SCAN+rVV10 is usually too narrow, so it needn't be nearer the real one than the gap without."], "values": {"formation_energy_eV_per_atom": -2.273, "energy_above_hull_meV_per_atom": 3, "cohesive_energy_eV_per_atom": 4.59, "band_gap_eV": 2.59, "gap_is_direct": false, "least_direct_gap_eV": 2.62, "density_g_per_cm3": 6.16, "volume_Å3_per_atom": 36.88, "magnetic_order": "none", "formation_energy_with_spin_orbit_eV_per_atom": -2.273, "band_gap_with_spin_orbit_eV": 2.42, "least_direct_gap_with_spin_orbit_eV": 2.42, "dimensions_of_bonding": 3, "is_polar": false, "nearest_neighbours_Å": {"Ra–S": 3.3, "Ra–Se": 3.38}, "neighbours": {"Ra1": "6 S at 3.30 Å [RaS₆ octahedron]", "Ra2": "3 S at 3.30 Å and 3 Se at 3.38 Å [RaS₃Se₃ octahedron]", "Se": "6 Ra at 3.38 Å", "S": "6 Ra at 3.30 Å"}, "lowest_mixture_of_other_formulas": [{"formula": "RaS", "space_group": "Fm-3m", "share_of_atoms": 0.667, "formation_energy_eV_per_atom": -2.289, "structure_is_by_analogy": true}, {"formula": "RaSe", "space_group": "Fm-3m", "share_of_atoms": 0.333, "formation_energy_eV_per_atom": -2.251, "structure_is_by_analogy": true}], "energy_above_that_mixture_meV_per_atom": 3}, "structure": {"cell": {"a": 4.707, "c": 11.534}, "sites": [["Ra", "1a", 0, 0, 0], ["Ra", "2d", "1/3", "2/3", 0.326], ["Se", "1b", 0, 0, 0.5], ["S", "2d", "1/3", "2/3", 0.837]], "relaxed_in": "r²SCAN+rVV10", "before_relaxation": {"source": "a guess, made by putting other elements into another crystal's structure, with its cell estimated from like compounds, by learned potentials and a fit to DFT's volumes", "space_group": "P-3m1", "cell": {"a": 4.736, "c": 11.598}, "sites": [["Ra", "1a", 0, 0, 0], ["Ra", "2d", "1/3", "2/3", 0.3267], ["Se", "1b", 0, 0, 0.5], ["S", "2d", "1/3", "2/3", 0.837]]}}, "notes_on_the_results": {"notes": ["Through its 6 S, Ra1 shares edges with 12 Ra, and corners with 6 Ra (Ra–S–Ra 180°). Through its 3 Se and 3 S, Ra2 shares edges with 12 Ra, and corners with 6 Ra (Ra–S/Se–Ra 180°).", "The relaxed crystal is itself among the listed phases, one built by analogy with a form of Ba₃SeS₂.", "No moments survive from a start with parallel spins.", "The band gap is indirect, from Γ to M. The least direct gap lies at M."]}, "run_times": {"relaxation_and_ground_state": ["The learned potential PET-MAD, first guess at the structure, which DFT may not use (6 atoms): 20 s on 4 vCPUs (AMD EPYC).", "r²SCAN+rVV10 single point, 2 runs (6 atoms): 14 s (36 k-points) and 54 s (50 k-points, spin-polarised) on 4 vCPUs (Intel Xeon).", "r²SCAN+rVV10 relaxation (6 atoms, 50 k-points, 6 steps): 71 s on 4 vCPUs (Intel Xeon).", "r²SCAN+rVV10 relaxation (6 atoms, 243 k-points, 3 steps): 20 s on 16 vCPUs (Intel Xeon).", "r²SCAN+rVV10 single point with band energies, 2 runs (6 atoms, 50 k-points): 22 s (bands at 20 k-points) and 26 s (bands at 52 k-points) on 4 vCPUs (Intel Xeon).", "r²SCAN+rVV10+SOC single point with band energies (6 atoms, 36 k-points, bands at 8 k-points): 72 s on 4 vCPUs (Intel Xeon).", "r²SCAN+rVV10+SOC single point with band energies (6 atoms, 36 k-points, with a search for the band edges over many further k-points): 95 s on 16 vCPUs (Intel Xeon).", "Together these used 49 vCPU-minutes."]}}